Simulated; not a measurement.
{"formula": "Tl3Re2NBr10", "space_group": "I4/mmm", "property": "refractive index and optical absorption", "method": {"name": "r²SCAN+rVV10 by independent particles, moved to HSE06's gap, without excitons, local fields, phonons or spin–orbit coupling", "program": "dft", "known_error": "We have no test on magnets, and in our tests on 54 other crystals with direct gaps over 1.2 eV, it missed the refractive index measured below the gap by 3% on average."}, "notes": ["In a magnet one shift for all transitions is crude, and those within an ion's own shell, which colour many such crystals, are missing. With Tl, spin–orbit coupling could lower the edge by anything from almost nothing to about 1.2 eV, and no value from this spectrum is corrected for that. If p, d or f levels of Tl and Re form a band edge, spin–orbit coupling mixes them, which can brighten a weak or forbidden transition, though not one that parity forbids.", "Spin–orbit coupling, which is left out, may change the gap and this spectrum.", "The onsets share the error of HSE06's gap. In our one test on a magnet of a 4d or 5d metal HSE06's gap was about 2 eV wider than the measured one, and in 44 magnetic insulators of 3d metals it missed by 0.7 eV on average.", "The remaining notes are on the crystal's structure and ground state.", "Without a U, the gap in r²SCAN+rVV10 of a compound with moments on an open d shell can be several times too narrow.", "With spin–orbit coupling a gap in r²SCAN+rVV10 is usually too narrow, so it needn't be nearer the real one than the gap without.", "The magnetic orders were compared without spin–orbit coupling, which is strong on Re, and can change which is lowest.", "r²SCAN+rVV10 can choose the wrong magnetic order, or give one to a crystal that really has none."], "caution": "Some of these results are doubtful; see the notes after them.", "structure": {"cell": {"a": 7.311, "c": 17.854}, "sites": [["Tl", "2a", 0, 0, 0], ["Tl", "4d", 0, 0.5, 0.25], ["Re", "4e", 0, 0, 0.3994], ["N", "2b", 0, 0, 0.5], ["Br", "4e", 0, 0, 0.2523], ["Br", "16m", 0.2413, 0.2413, 0.3892]], "relaxed_in": "r²SCAN+rVV10", "starting_structure": "a calculated one, made by putting other elements into a structure from the Materials Project or the Crystallography Open Database and relaxing it with the learned potential PET-OMat"}, "values": {"refractive_index_at_long_wavelengths": 2.36, "electronic_permittivity": 5.59, "refractive_index_at_589_nm": 2.62, "refractive_index_at_589_nm_by_polarisation": {"across c": 2.63, "along c": 2.6}, "birefringence_at_long_wavelengths": 0.087, "birefringence_at_589_nm": 0.037, "abbe_number": null, "onset_of_direct_absorption_at_1_per_μm_eV": 1.97, "onset_above_band_gap_eV": 0.22, "onset_of_direct_absorption_at_10_per_μm_eV": 2.51, "direct_absorption_at_589_nm_per_μm": 5.3, "efficiency_of_an_ideal_solar_cell_0.5_μm_thick_by_direct_absorption_percent": 19.0}, "ground_state": {"method": "r²SCAN+rVV10", "program": "dft", "energy_above_hull_meV_per_atom": 10, "magnetic_order": "antiferromagnetic"}, "notes_on_the_results": {"notes": ["Every transition is moved up by 0.86 eV, which makes the least direct gap 1.83 eV, as in HSE06. The band gap in HSE06 is 1.75 eV, and without phonons nothing is absorbed between the two.", "The transition across r²SCAN+rVV10's least direct gap is forbidden or nearly so: its Kane energy 2|p|²/m is under 0.01 eV. The first transition at that point whose mean Kane energy is 1 eV or more lies 1.53 eV higher.", "The polarisations' onsets lie close together: their spread, from where one reaches 1 per μm to where all do, is 0.02 eV.", "Up to 9 eV, the mean ε₂, smoothed by 0.1 eV, has 5 peaks, of which the lowest in energy and the most prominent are 0.73 at 2.1 eV, 3.6 at 2.7 eV, 5.7 at 3.6 eV and 7.1 at 6.9 eV.", "Light of 589 nm lies above the direct gap, so the index there is the real part of a complex one, which we haven't tested and which can change fast with the wavelength. The mean index rises by 0.4851 from 656 to 486 nm, for an Abbe number of 3.3, which doesn't count, since the crystal absorbs at or near those wavelengths.", "Sunlight (AM1.5G) offers 21.1 mA/cm² above the band gap of 1.75 eV, of which a film 500 nm thick on a mirror, with no reflection at its front, absorbs 14.4 by direct transitions. With only the radiative loss of a perfect absorber with that gap, a film's efficiency would be 19.0%.", "The order of its spins splits polarisations that the given structure makes alike, so the spread of the onsets is unsure, and the birefringence may owe something to that order.", "The remaining notes are on the crystal's structure and ground state.", "The ground state's band edges weren't searched for again with spin–orbit coupling, so its gap with that may be too wide."]}, "run_times": {"this_property": ["HSE06 single point with band energies (32 atoms, 8 k-points, bands at 5 k-points, spin-polarised): 1.8 min on 32 vCPUs (Intel Xeon).", "r²SCAN+rVV10 single point with independent-particle optics (32 atoms, 64 k-points, 331 bands, k·p interpolation between the k-points, spin-polarised): 5.9 min on 16 vCPUs (Intel Xeon).", "r²SCAN+rVV10 single point with independent-particle optics (32 atoms, 64 k-points, 1 k-point for the optics, 70 empty bands, spin-polarised): 81 s on 16 vCPUs (Intel Xeon).", "Together these used 2.9 vCPU-hours."]}}